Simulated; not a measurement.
{"formula": "EuHfRh2", "space_group": "P4/mmm", "property": "electric field gradients and quadrupole couplings", "method": {"name": "r²SCAN", "program": "dft", "known_error": "In our tests on 74 crystals, none a known magnet or with a U, 83 quadrupole couplings lay typically 10% from the measured ones, but small ones can be far off, and in four salts with nearly degenerate d orbitals Fe's Mössbauer splittings were mostly 1.6 to 3 times too large."}, "notes": ["The gradients are for atoms at rest. Vzz is the tensor's principal value of largest size. A coupling is the size of eQVzz/h, for the isotope's tabulated quadrupole moment Q (Stone, IAEA, INDC(NDS)-0833, 2021).", "Spin–orbit coupling is left out, which can move the gradients at and beside Eu and Hf. In our tests it moved some heavy elements' by next to nothing, and Bi's in Bi₂Se₃ by over half.", "We haven't compared a gradient at Eu with measurement, so the known error doesn't cover it.", "The gradients are those of the magnetic state, whose order, uneven filling of the orbitals or slight distortion can give a site a gradient or an asymmetry that the structure's symmetry forbids. Where it makes a site's atoms differ, the largest is given. An NQR line leaves out the hyperfine field of that order, which would split it.", "The remaining notes are on the crystal's structure and ground state.", "r²SCAN puts Eu's filled 4f levels too high, which narrows the gap of a compound of divalent Eu or closes it, and its volume can be 5% too small.", "r²SCAN can choose the wrong magnetic order in a metal."], "caution": "Some of these results are doubtful; see the notes after them.", "values": {"sites": {"Eu": {"Vzz_1e21_V_per_m2": -18.0, "asymmetry": 0.0, "Vzz_axis": "along c", "isotope": "151Eu", "quadrupole_coupling_size_MHz": 392, "highest_NQR_line_MHz": 118}, "Hf": {"Vzz_1e21_V_per_m2": 1.49, "asymmetry": 0.0, "isotope": "177Hf", "quadrupole_coupling_size_MHz": 121, "highest_NQR_line_MHz": 26.0}, "Rh": {"Vzz_1e21_V_per_m2": 1.63, "asymmetry": 0.0}}}, "structure": {"cell": {"a": 3.257, "c": 7.27}, "sites": [["Eu", "1a", 0, 0, 0], ["Hf", "1b", 0, 0, 0.5], ["Rh", "2h", 0.5, 0.5, 0.2927]], "relaxed_in": "r²SCAN", "starting_structure": "a calculated one from the Alexandria database"}, "ground_state": {"method": "r²SCAN", "program": "dft", "energy_above_hull_meV_per_atom": 0, "magnetic_order": "ferromagnetic"}, "notes_on_the_results": {"notes": ["At Hf and Rh, a coarser mesh of k-points may change the gradient by up to a quarter, or by 0.04 × 10²¹ V/m² where it is small.", "The remaining notes are on the crystal's structure and ground state.", "Spin–orbit coupling takes the ground state's density of states at the Fermi level from 0.56 to 0.74 per eV per atom. So large a change may come from a sharp peak, and is then unreliable."]}, "run_times": {"this_property": ["r²SCAN single point with electric field gradients, 2 runs (4 atoms, spin-polarised): 30 s (5,054 k-points) and 59 s (12,672 k-points) on 16 vCPUs (AMD EPYC)."]}}